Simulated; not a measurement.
{"formula": "CdZn4Se4S", "space_group": "Imm2", "property": "doping limits", "method": {"name": "r²SCAN supercells of the charged native defects, at one k-point, corrected for their size, and set against HSE06's band edges", "program": "VASP 6.6.1, with our DFT code for the band edges and the permittivity, and pydefect 0.10.1 for the correction", "known_error": "Where two crystals' limits differed by 0.75 eV or more, the one with the lower value had reached the higher measured carrier density in 26 of 26 p-type pairs, mostly against three oxides, and 36 of 47 n-type ones, and in wide gaps the limits can be too hopeful by 0.7 eV or more."}, "notes": ["A limit is the Fermi level at which the first of these native defects costs nothing, and says nothing of whether a dopant dissolves or is shallow.", "The remaining notes are on the crystal's structure and ground state.", "The gap in r²SCAN is typically 20 to 30% too narrow, by our tests."], "values": {"host_band_gap_eV": 2.3, "p_type_limit_above_valence_band_eV": -0.31, "n_type_limit_below_conduction_band_eV": -0.27, "growth_for_these_limits": "the best for each doping"}, "structure": {"cell": {"a": 4.03, "b": 20.11, "c": 5.722}, "sites": [["Cd", "2a", 0, 0, 0], ["Zn", "4d", 0, 0.203, 0.0213], ["Zn", "4d", 0, 0.4007, 0.0198], ["Se", "4d", 0, 0.105, 0.2758], ["Se", "4d", 0, 0.3016, 0.2743], ["S", "2b", 0, 0.5, 0.2309]], "relaxed_in": "r²SCAN", "starting_structure": "a calculated one from the Materials Project"}, "ground_state": {"method": "r²SCAN", "program": "our DFT code", "energy_above_hull_meV_per_atom": 13, "magnetic_order": "none"}, "notes_on_the_results": {"notes": ["The limits are from vacancies of Cd, Zn, Se and S; interstitial Cd, Zn, Se and S; the antisites S on Cd, S on Zn, Se on Cd, Se on Zn, Cd on S, Cd on Se, Zn on S and Zn on Se. Net charges are in brackets, with any spin. With its electrons paired, each is taken at its usual charges, or, if it has none, at growing charges of both signs, up to one that is too great for it, and beyond 4 only as far as its ions' full charges lead. Unpaired electrons are tried where one of those states has a level for them. A listed state needn't be the defect's stable one anywhere in the gap, and at a high charge may include carriers that the host traps beside it. The supercell has 50 atoms, and its images lie 9.9 Å apart. There, at one mean-value k-point, away from Γ, VASP relaxed 109 defect structures with PBEsol, and then, with r²SCAN, each defect's best at each charge that it held. A relaxation stops, often at its first step in the second functional, once it is predicted to gain under 4 meV more in the first or 8 meV in the second, and that gain is counted. One that runs out of steps may have up to 50 meV left. The size correction (after Kumagai and Oba) uses a static permittivity of 9.5.", "Aligned by the mean electrostatic potential, HSE06's valence-band top lies 0.34 eV below r²SCAN's, and its conduction-band bottom 0.21 eV above r²SCAN's, whose gap is 1.75 eV with the supercell's settings. The chemical potentials are bounded by the crystal's competing phases, calculated in our DFT code with r²SCAN at 0 K. Any lower form of its own formula is ignored. These energies put the crystal 13 meV per atom above its competing phases of other formulas, which is within the functional's error, so it is taken as level with them, which narrows the chemical potentials' range or fixes them.", "p-type limit: −0.31 eV, counted from the valence-band top into the gap, and so inside the band. Only with the Fermi level there would interstitial Zn (2+) cost nothing. This is with chemical potentials, counted from the elements at 0 K, of −1.53 eV for Cd, −1.70 eV for Zn, 0.00 eV for Se and −0.26 eV for S, in equilibrium with elemental Se, solid CdSe from the Materials Project, solid ZnS from the Materials Project and solid ZnSe from the Materials Project.", "In that growth, with the Fermi level at the valence-band top, the formation energies, in the order in which the donors would pin it, are 0.63 eV for interstitial Zn (2+), 0.79 eV for Se on Zn (2+), 0.91 eV for the S vacancy (2+), 1.00 eV for the Se vacancy (2+), 1.15 eV for Se on Cd (2+), 1.16 eV for interstitial Cd (2+), 3.29 eV for Zn on S (4+), 3.45 eV for Zn on Se (4+), 1.76 eV for S on Zn (2+), 3.60 eV for Cd on S (4+), 3.65 eV for Cd on Se (4+), 3.05 eV for Cd on S (3+, spin 1/2), 1.06 eV for Se on Zn (+, spin 1/2), 3.28 eV for Cd on Se (3+, spin 1/2), 3.33 eV for Zn on S (3+, spin 1/2), 2.27 eV for S on Cd (2+), 1.20 eV for Se on Cd (+, spin 1/2), 3.64 eV for Zn on Se (3+, spin 1/2), 2.51 eV for Cd on S (2+), 2.68 eV for Cd on Se (2+), 3.10 eV for Zn on S (2+), 3.34 eV for Zn on Se (2+), 1.84 eV for S on Zn (+, spin 1/2), 1.98 eV for S on Cd (+, spin 1/2), 3.08 eV for interstitial Cd (+, spin 1/2), 4.13 eV for Cd on S (+, spin 1/2), 4.29 eV for Cd on Se (+, spin 1/2), 4.41 eV for Zn on S (+, spin 1/2) and 4.68 eV for Zn on Se (+, spin 1/2). Where a defect costs more at a greater charge, by these energies it never takes that charge with the Fermi level in the gap. Interstitial Zn (2+) has 2 S at 2.35 Å and 2 Se at 2.46 Å.", "n-type limit: −0.27 eV, counted from the conduction-band bottom into the gap, and so inside the band. Only with the Fermi level there would the Zn vacancy (2−) and the Cd vacancy (2−) cost nothing. By HSE06's edges that is too near the edge to tell whether n-type doping is hindered. This is with chemical potentials, counted from the elements at 0 K, of 0.00 eV for Cd, −0.17 eV for Zn, −1.53 eV for Se and −1.79 eV for S, in equilibrium with elemental Cd, solid CdSe from the Materials Project, solid ZnS from the Materials Project and solid ZnSe from the Materials Project.", "In that growth, with the Fermi level at the conduction-band bottom, the formation energies, in the order in which the acceptors would pin it, are 0.54 eV for the Zn vacancy (2−), 0.55 eV for the Cd vacancy (2−), 1.51 eV for the S vacancy (2−), 2.09 eV for the Se vacancy (2−), 1.29 eV for the S vacancy (−, spin 1/2), 4.61 eV for Zn on S (3−, spin 1/2), 3.08 eV for Zn on S (2−), 6.16 eV for Cd on Se (4−), 6.29 eV for Zn on S (4−), 4.77 eV for Zn on Se (3−, spin 1/2), 4.80 eV for Cd on Se (3−, spin 1/2), 3.21 eV for Zn on Se (2−), 6.50 eV for Zn on Se (4−), 3.26 eV for Cd on S (2−), 3.53 eV for Cd on Se (2−), 3.94 eV for interstitial S (2−), 2.11 eV for the Se vacancy (−, spin 1/2), 2.26 eV for the Zn vacancy (−, spin 1/2), 4.57 eV for interstitial Se (2−), 2.33 eV for the Cd vacancy (−, spin 1/2), 2.71 eV for Zn on S (−, spin 1/2), 2.80 eV for Zn on Se (−, spin 1/2), 2.82 eV for Cd on S (−, spin 1/2), 2.89 eV for Cd on Se (−, spin 1/2), 4.41 eV for interstitial S (−, spin 1/2) and 4.79 eV for interstitial Se (−, spin 1/2). Where a defect costs more at a greater charge, by these energies it never takes that charge with the Fermi level in the gap. Around the Zn vacancy (2−), its 4 nearest Se (at first 2.46 Å away) move about 0.1 Å inwards.", "S on Cd (4+), S on Cd (3+), S on Zn (4+), S on Zn (3+), Se on Cd (4+), Se on Cd (3+), Se on Zn (4+) and Se on Zn (3+) are left out, since each doesn't hold that charge here, and takes electrons from the valence band or from distant atoms. Cd on S (4−) and Cd on S (3−) are left out, since each doesn't hold that charge here, and gives electrons to the conduction band or to distant atoms. Whether a defect holds a charge was tested only in PBEsol or r²SCAN, so a state that is left out might be held with the Fermi level between r²SCAN's band edge and HSE06's. Both limits lie beyond r²SCAN's own band edges, so such a state could pin the Fermi level sooner. A hole or an electron in a wide orbital that is made of a band's own states is taken to move with that band's edge from r²SCAN to HSE06. The formation energies above include that change, which is 0.34 eV for the Cd vacancy (−, spin 1/2), 0.34 eV for the Zn vacancy (−, spin 1/2), 0.41 eV for Zn on S (4−), 0.21 eV for Zn on S (3−, spin 1/2), 0.41 eV for Zn on Se (4−) and 0.21 eV for Zn on Se (3−, spin 1/2)."]}, "run_times": {"this_property": ["Our DFT code, r²SCAN single point (10 atoms, 40 k-points): 6 s on 4 vCPUs (AMD EPYC 9R45).", "Our DFT code, HSE06 single point (10 atoms, 48 k-points): 54 s on 16 vCPUs (Intel Xeon).", "Our DFT code, r²SCAN single point with band energies (10 atoms, 100 k-points, bands at 4 k-points): 33 s on 4 vCPUs (Intel Xeon Platinum 8259CL).", "Our DFT code, r²SCAN DFPT Γ-point phonons, permittivity and Born charges with their ground state (10 atoms, 60 k-points, 405-point k-mesh for the density and further k-points of its own for the field's response): 6.5 min on 4 vCPUs (Intel Xeon 6975P-C).", "pydefect, finite-size charge corrections, 164 runs: 2 to 3 s each on 4 vCPUs (AMD EPYC), summing to 6.6 min.", "Its runs, timed or not, include those on the perfect crystal, and any on an element, but not those behind its hull of competing phases."]}}